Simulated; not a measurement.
{"what": "Modifying a surface, as before an etch: added HCl, on bare anatase TiO₂(101)", "coverage": "4 HCl molecules in the cell, which is 3.4 per nm², or 2/3 for each (1×1) cell of the unreconstructed face", "series": "The coverage changes, through 1, 2, 3, 4, 6 and 9 in the cell.", "method": "Plane-wave PAW DFT in our DFT code, with a smooth cutoff centred on 570 eV, a Γ-centred 2×2 mesh, a dipole correction, and Gaussian smearing of 0.02 eV, extrapolated to zero. Slabs and gases were relaxed in r²SCAN+rVV10. RPBE, rev-vdW-DF2 and HSE06 are single points on the r²SCAN+rVV10 structures and lattice, and of those only rev-vdW-DF2 has dispersion. The cell keeps the untreated lattice, so a modified layer can be strained. Energies have no zero-point, thermal or spin–orbit terms, and none is a barrier. Each slab's energy had a search for lower electronic states, spin-polarised ones included (a lighter one in HSE06). Each gas is the lowest of a few shapes, in each functional's own lowest spin, which needn't be the measured ground state.", "starting_surface": "Ti₄₈O₉₆, over 116.0 Å². The slab was cut from the bulk crystal, with 4 corrugated layers, of which the lowest is held. Its back is bare and relaxed.", "search": "Basin hopping with short anneals, on the learned potentials PET-MAD-XS and PET-MAD-S (1.6), which have no spin, tried 9,072 structures, with the added atoms on the surface, in its bonds and beneath it. The lowest structures with other added elements were also tried here, first on a learned potential. The surface's own atoms could move, but none was added or lost. A structure didn't count if a molecule had come off (but for a hydride that hydrogen bonds hold), if two like added atoms had bonded, if one lay among the held atoms, or if it stood over 6 Å above the starting top. DFT calculated 16 of them and relaxed 14, with PET-MAD-S choosing the optimiser's steps. The lowest in this cell needn't be the real surface's form, nor one that it can reach.", "known_errors": "This surface's values haven't been checked against measurements. On elemental metals, r²SCAN+rVV10 overbound 14 measured adatoms by a mean 12% of their bonds (0.41 eV), and RPBE erred by 5%. Against nine measured enthalpies of reactions among main-group gases, the bare electronic energies were off by a mean 2% (0.16 eV) in r²SCAN+rVV10, 8% in RPBE, 5% in rev-vdW-DF2 and 2% in HSE06. Against four of tungsten's fluorides, which also lack spin–orbit coupling, r²SCAN+rVV10 overbound by a mean 7% (0.9 eV). Removal energies haven't been checked against measurements, and aren't etch rates. They can jump by several eV between coverages, with how well the hole heals. Of about 1,600 whose remaining atoms another calculation also reached, a fifth were over 10% lower with the rest in its lowest known form. RPBE's removal energies can be far below the others'. In one test each on Si, TiN and HfO₂, relaxing the slabs in RPBE at its own volume raised them by 1, 5 and 19% (up to 0.65 eV), which closed under a fifth of that difference. A second search, twice as hard and from another seed, ended over 0.05 eV a cell above or below the first in 3 of 78 plain overlayers, and in 33 of 76 rebuilt layers. Those 33 differed by a median 3% of the mean reaction energy (0.04 eV), and four by over 10%. On the same structures and one k-point, VASP differed from our DFT code by a mean 0.7% in both 173 reaction energies (0.01 eV) and 100 removal energies (0.03 eV).", "lowest_structure_in_r²SCAN+rVV10": "The added atoms lie on the surface, and break none of its back bonds. Still whole: 0 of the 4 HCl.", "reaction_energies_eV (negative is downhill)": [{"reaction": "HCl(g) → HCl(surface, split or whole)", "mean_from_the_starting_surface": {"r²SCAN+rVV10": -1.23, "RPBE": -0.47, "rev-vdW-DF2": -1.02, "HSE06": -0.94}, "methods_on_its_sign": "they agree", "mean_from_3_to_4_in_the_cell": {"r²SCAN+rVV10": -1.27, "RPBE": -0.5, "rev-vdW-DF2": -1.07, "HSE06": -0.96}}], "taking_off_an_atom": {"about": "The energy to take one atom of the surface into the gas, alone or with ligands from within 5 Å. PET-MAD-S ranked up to 12 unlike atoms that have enough within that reach, mostly with only their own and the nearest others, and DFT relaxed what the easiest of those left behind. That had no further search, so each value is an upper bound on its reaction's energy in this cell. A lone atom was taken from a modified site. Bonds and moves are net changes, since a like atom can drop into the hole. Only these products were tried.", "from_this_surface": [{"leaves_as": "H₂O(g)", "its_unpaired_electrons_in_r²SCAN+rVV10": 0, "energy_eV": {"r²SCAN+rVV10": 1.49, "RPBE": 0.64, "rev-vdW-DF2": 1.23, "HSE06": 1.25}, "methods_on_the_sign": "they agree", "bonds_cut": {"Ti–O": 2, "O–H": 1}, "net_bonds_gained_by_the_rest": {"Ti–Cl": 1}, "its_ligands": "It had 1 of its 2 ligands, and took 1 from other atoms.", "atoms_tried": 9, "largest_move_of_the_rest_Å": 2.62}]}, "the_modified_layer": {"about": "All in r²SCAN+rVV10, as means over each group. For the surface's own atoms, two numbers are the values before and after the modification. Bonds are judged by distance. A back bond joins two of the starting surface's atoms, other than H and terminal groups, and counts as broken once it's 25% longer or another atom has gone into it. ICOHP (more negative for a stronger covalent bond, and not a bond energy) and the bond order ICOBI come from our DFT code's own, still provisional projection, and compare only between bonds of the same elements. Bader's charges are left out where their basins are in doubt. Löwdin's depend on the projection, and show only trends.", "added_atoms": [{"atoms": "4 Cl, bonded to 1 Ti", "height_over_those_Å": 2.17, "Bader_charge_e": -0.58, "Löwdin_charge_e": -0.35, "Cl–Ti": {"length_Å": 2.28, "ICOHP_eV": -4.24, "ICOBI": 0.87}}, {"atoms": "4 H, bonded to 1 O", "height_over_those_Å": 0.88, "Bader_charge_e": 0.63, "Löwdin_charge_e": 0.43, "H–O": {"length_Å": 0.966, "ICOHP_eV": -9.22, "ICOBI": 0.76}}], "lowest_and_highest_added_atom_over_the_starting_top_Å": [0.93, 1.57], "mean_distance_to_the_nearest_like_added_atom_Å": {"H": 3.49, "Cl": 3.68}, "the_surface's_atoms": [{"atoms": "4 O, bonded to 1 H of the added atoms", "rise_Å": 0.06, "Bader_charge_e": [-1.04, -1.23], "change_of_Löwdin_charge_e": -0.12, "back_bonds_an_atom": {"before": 2.0, "kept": 2.0}, "kept_back_bonds": {"to": "Ti", "length_Å": [1.829, 1.987], "ICOHP_eV": [-5.92, -3.78], "ICOBI": [0.99, 0.531]}}, {"atoms": "4 Ti, bonded to 1 Cl of the added atoms", "rise_Å": 0.27, "Bader_charge_e": [2.3, 2.34], "change_of_Löwdin_charge_e": -0.03, "back_bonds_an_atom": {"before": 5.0, "kept": 5.0}, "kept_back_bonds": {"to": "O", "length_Å": [1.912, 1.967], "ICOHP_eV": [-4.78, -3.99], "ICOBI": [0.746, 0.586]}}], "broken_back_bonds_in_the_cell": 0}, "levels_eV": {"about": "The edges are the highest filled and lowest empty levels on the mesh, from the vacuum over the top face. The whole slab's are often states of its untreated back. They are a thin slab's, which may be surface states, and aren't the bulk's ionisation energy or electron affinity.", "edges": {"r²SCAN+rVV10": {"before": {"whole_slab": [-7.74, -5.0]}, "after": {"whole_slab": [-8.05, -5.64]}}, "HSE06": {"before": {"whole_slab": [-8.47, -4.59]}, "after": {"whole_slab": [-8.66, -5.29]}}}, "rise_of_the_vacuum_level_over_the_held_atoms'_potential": {"r²SCAN+rVV10": 0.68, "RPBE": 0.7, "rev-vdW-DF2": 0.58, "HSE06": 0.73}}, "other_structures": {"others_that_r²SCAN+rVV10_relaxed_to_within_0.01_to_0.2_eV_a_cell": 2, "some_with_other_sites_or_bonds (which needn't be the next lowest)": [{"r²SCAN+rVV10_energy_above_this_one_eV_a_cell": 0.24, "added_atoms": "4 H bonded to 1 O; 3 Cl bonded to 1 Ti; 1 Cl bonded to 2 Ti. Broken bonds of the surface's own: 1."}]}, "structure": {"about": "Relaxed in r²SCAN+rVV10, in Cartesian Å, and without its 102 deepest atoms.", "cell": [[11.325, 0.0, 0.0], [0.0, 10.247, 0.0], [0.0, 0.0, 32.0]], "added": ["Cl 3.87 5.45 16.38", "Cl 9.34 0.32 16.38", "Cl 5.66 0.29 16.36", "Cl 7.55 5.41 16.36", "H 7.65 8.36 15.75", "H 5.57 3.23 15.75", "H 9.05 3.19 15.73", "H 4.16 8.31 15.73"], "others": ["O 3.84 8.00 14.88", "O 9.37 2.88 14.88", "O 7.55 8.01 14.85", "O 5.66 2.89 14.85", "O 1.89 2.77 14.77", "O 11.32 7.89 14.77", "Ti 3.77 6.12 14.22", "Ti 9.44 1.00 14.21", "Ti 5.65 1.01 14.18", "Ti 7.56 6.14 14.18", "O 0.03 0.64 14.09", "O 1.85 5.76 14.09", "O 9.48 5.77 14.06", "O 3.73 0.65 14.06", "O 7.54 0.70 13.97", "O 5.67 5.82 13.97", "Ti 1.88 1.16 13.92", "Ti 0.00 6.29 13.92", "O 3.77 4.36 13.36", "O 9.44 9.49 13.36", "O 0.00 4.30 13.35", "O 1.88 9.42 13.35", "Ti 1.86 3.92 13.34", "Ti 0.02 9.05 13.34", "O 5.65 9.50 13.34", "O 7.56 4.37 13.34", "Ti 3.75 9.09 13.23", "Ti 9.46 3.96 13.23", "Ti 5.66 4.00 13.21", "Ti 7.55 9.12 13.21", "O 3.71 7.26 12.55", "O 9.50 2.13 12.55", "O 5.62 2.14 12.55", "O 7.58 7.27 12.55", "O 1.88 2.08 12.41", "O 0.01 7.21 12.41", "O 3.78 9.43 11.35", "O 9.43 4.31 11.35", "O 5.66 4.30 11.34", "O 7.55 9.43 11.34", "O 1.88 4.29 11.32", "O 0.00 9.41 11.32"]}, "run_times": ["r²SCAN+rVV10 relaxation of the starting surface in our DFT code, with other functionals' single points (144 atoms): 764 s on 16 vCPUs (AMD EPYC).", "r²SCAN+rVV10 relaxations of a gas in our DFT code, with other functionals' single points, 2 runs (2 to 3 atoms): 291 to 800 s each on 8 vCPUs (AMD EPYC).", "relaxations with the treatment undone, on the learned potential PET-MAD-S (1.6): 48 s on 16 vCPUs (Intel Xeon).", "HSE06 single points in our DFT code, from r²SCAN+rVV10's states (144 atoms): 64 s on one H100.", "basin hopping on the learned potentials PET-MAD-XS and PET-MAD-S (1.6), 2 runs (152 atoms): 4,373 to 5,110 s each on 16 vCPUs (AMD EPYC, Intel Xeon).", "r²SCAN+rVV10 relaxations of a coverage's candidates in our DFT code, with other functionals' single points (152 atoms): 3,206 s on 16 vCPUs (AMD EPYC).", "relaxations with a learned potential, and not DFT (152 atoms): 3 s on one shared H100.", "r²SCAN+rVV10 relaxations of the surfaces that products leave behind, in our DFT code, with other functionals' single points (149 atoms): 1,479 s on 16 vCPUs (Intel Xeon).", "HSE06 single points in our DFT code, from r²SCAN+rVV10's states (152 atoms): 94 s on one H200."]}